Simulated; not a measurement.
{"formula": "HgZnSe2", "space_group": "Cm", "property": "Pockels effect", "method": {"name": "r²SCAN perturbation theory for χ⁽²⁾, the Raman tensors and the Born charges, and r²SCAN+rVV10 finite displacements for the vibrations at Γ, in a clamped cell at 0 K and at low optical frequency", "program": "The DFT code, with our own scripts for combining those by Veithen, Gonze and Ghosez's formula", "known_error": "The error of these figures isn't known, since our tests against measurement counted no such run."}, "notes": ["The values leave out spin–orbit coupling."], "caution": "Some of these results are doubtful; see the notes after them.", "values": {"largest_r_pm_per_V": null, "largest_n3r_pm_per_V": null, "largest_n3r_over_the_permittivity_along_the_field_pm_per_V": null}, "structure": {"cell": {"a": 13.765, "b": 4.132, "c": 7.256, "beta": 99.46}, "sites": [["Hg", "2a", 0, 0, 0], ["Hg", "2a", 0.2434, 0, 0.7274], ["Zn", "2a", 0.4919, 0, 0.4795], ["Zn", "2a", 0.7481, 0, 0.2386], ["Se", "2a", 0.1958, 0, 0.0671], ["Se", "2a", 0.4384, 0, 0.7828], ["Se", "2a", 0.6714, 0, 0.5196], ["Se", "2a", 0.9282, 0, 0.3168]], "relaxed_in": "r²SCAN+rVV10", "starting_structure": "a calculated one from the Alexandria database"}, "ground_state": {"method": "r²SCAN+rVV10", "program": "dft", "energy_above_hull_meV_per_atom": 23, "magnetic_order": "none"}, "notes_on_the_results": {"notes": ["This run failed a check, so its figures are only in these notes, as calculated, and aren't given as values. In r²SCAN+rVV10 the least direct gap is only 0.36 eV, under our limit of 0.7 eV, below which a response of third order depends strongly on the gap, and may not be converged.", "The electrons' response keeps r²SCAN's own gap, which is about 0.4 eV on its k-mesh, though a mesh can miss the band edges. The cell is clamped, as above its acoustic resonances, so the part that a piezoelectric strain adds is left out.", "r in pm/V, with its electrons' and its ions' parts in brackets, and x along a, y along b and z normal to both: r₄₂ = +9.99 (+3.58, +6.42), r₁₁ = −8.35 (−5.13, −3.22), r₆₂ = +5.54 (+3.03, +2.51), r₃₁ = +5.22 (+3.41, +1.81), r₂₁ = +4.98 (+2.86, +2.12), r₂₃ = +4.73 (+3.49, +1.25), and the other independent entries are smaller.", "The largest coefficient for any polarisation of the light and direction of the field is 11.9 pm/V, for light polarised at θ = 52° from z and φ = 70° from x, and a field at θ = 79° from z and φ = 76° from x. The clamped permittivity along that field is 17.3.", "Of that coefficient, taken as positive, the electrons give +4.97 pm/V and the ions +6.94. The ions' largest part comes from the vibration at 33 cm⁻¹ (+6.16 pm/V, with its kinetic energy 36% on Hg, 32% on Se and 32% on Zn).", "The electrons' refractive index n at low frequency is 2.970 for light polarised at θ = 65° from z and φ = 0° from x; 3.033 at θ = 25° from z and φ = 180° from x; 3.040 along b (x lies along a, and z is normal to a and b). A field E changes the refractive index n by −n³rE/2.", "The product n³r reaches 328 pm/V, for about the same light and field as r.", "The ratio of n³r to the clamped permittivity along the field reaches 19.1 pm/V, for light polarised at θ = 53° from z and φ = 74° from x, and a field at θ = 71° from z and φ = 67° from x. There n is 3.024, the clamped permittivity is 16.9, and r is 11.7 pm/V, of which the electrons give +5.04 pm/V and the ions +6.67. The ions' largest part comes from the vibration at 33 cm⁻¹ (+5.63 pm/V, with its kinetic energy 36% on Hg, 32% on Se and 32% on Zn).", "The remaining notes are on the crystal's structure and ground state.", "Another structure of this formula, one from Alexandria in space group I-42d, lies 6 meV per atom below the crystal.", "In r²SCAN+rVV10, a gap as narrow as this crystal's is often half the real one, or less."]}, "run_times": {"this_property": ["r²SCAN DFPT Raman tensors and χ⁽²⁾ with their ground state (8 atoms, 48 k-points, 288-point k-mesh for the density and further k-points of its own for the field's response): 21 min on 16 vCPUs (AMD EPYC).", "r²SCAN+rVV10 finite-difference Γ-point phonons with their ground state (8 atoms, 200 k-points): 5.2 min on 16 vCPUs (AMD EPYC).", "r²SCAN DFPT permittivity and Born charges with their ground state (8 atoms, 200 k-points, further k-points of its own for the field's response): 1.8 min on 16 vCPUs (AMD EPYC).", "Together these used 7.4 vCPU-hours."]}}